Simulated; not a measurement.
{"formula": "Ag2PbCdCl6", "space_group": "R-3", "property": "relaxed structure and formation energy", "method": {"name": "r²SCAN+rVV10", "program": "dft"}, "notes": ["The values with spin–orbit coupling rest on a further run, with no atom moved. All the others leave it out. In our tests on four compounds of Pb, formation energies lay 0.12 eV per atom below measured enthalpies on average without the coupling, and 0.03 below with it.", "The hull is built from a list of measured and predicted phases of these elements, in the same method. Most of those were relaxed by a learned potential and then loosely by DFT, which in a few left the potential's cell as it was.", "In our tests the cohesive energies of 22 transition metals missed by 0.4 eV per atom on average, and a compound carries its elements' errors in proportion.", "Without spin–orbit coupling, which lowers free atoms of Tl, Pb, Bi and Po, the cohesive energy is too high.", "The formation energy is relative to fcc Ag, fcc Pb, hcp Cd and Cl₂ molecules.", "Our list of phases has no other structure of this formula, so none was compared.", "r²SCAN+rVV10 puts Cu's and Ag's filled d levels too high, so such a compound's gap is typically 1 to 2 eV too narrow, and can close.", "With spin–orbit coupling a gap in r²SCAN+rVV10 is usually too narrow, so it needn't be nearer the real one than the gap without."], "values": {"formation_energy_eV_per_atom": -1.092, "energy_above_hull_meV_per_atom": 45, "cohesive_energy_eV_per_atom": 2.96, "band_gap_eV": 3.17, "gap_is_direct": false, "least_direct_gap_eV": 3.29, "density_g_per_cm3": 4.76, "volume_Å3_per_atom": 26.11, "magnetic_order": "none", "formation_energy_with_spin_orbit_eV_per_atom": -1.058, "band_gap_with_spin_orbit_eV": 2.88, "least_direct_gap_with_spin_orbit_eV": 2.97, "dimensions_of_bonding": 3, "is_polar": false, "nearest_neighbours_Å": {"Cd–Cl": 2.63, "Ag–Cl": 2.66, "Pb–Cl": 2.88}, "neighbours": {"Ag": "6 Cl (3 at 2.66 and 3 at 2.87 Å) [AgCl₆ octahedron, angles 84 to 100°]", "Pb": "6 Cl at 2.88 Å [PbCl₆ octahedron, angles 86 to 94°]", "Cd": "6 Cl at 2.63 Å [CdCl₆ octahedron]", "Cl": "1 Cd at 2.63 Å, 2 Ag at 2.66 and 2.87 Å and 1 Pb at 2.88 Å"}, "shortest_distances_of_other_pairs_Å": {"Ag–Pb": 3.54, "Ag–Cd": 3.93, "Ag–Ag": 3.95}, "lowest_mixture_of_other_formulas": [{"formula": "AgCl", "space_group": "Fm-3m", "share_of_atoms": 0.4, "formation_energy_eV_per_atom": -0.673, "structure_is_from": "the Materials Project"}, {"formula": "CdCl2", "space_group": "R-3m", "share_of_atoms": 0.3, "formation_energy_eV_per_atom": -1.429, "structure_is_from": "the Materials Project"}, {"formula": "PbCl2", "space_group": "Pnma", "share_of_atoms": 0.3, "formation_energy_eV_per_atom": -1.464, "structure_is_from": "the Materials Project"}], "energy_above_that_mixture_meV_per_atom": 45}, "structure": {"cell": {"a": 6.784, "c": 19.653}, "sites": [["Ag", "6c", 0, 0, 0.1802], ["Pb", "3a", 0, 0, 0], ["Cd", "3b", 0, 0, 0.5], ["Cl", "18f", 0.009, 0.323, 0.5761]], "relaxed_in": "r²SCAN+rVV10", "before_relaxation": {"source": "a calculated one from the Alexandria database", "space_group": "P1", "cell": {"a": 6.971, "b": 7.023, "c": 7.598, "alpha": 63.25, "beta": 63.64, "gamma": 60.53}, "sites": [["Ag", "1a", 0, 0, 0], ["Ag", "1a", 0.4382, 0.4204, 0.7169], ["Pb", "1a", 0.2307, 0.2249, 0.316], ["Cd", "1a", 0.7452, 0.7379, 0.7778], ["Cl", "1a", 0.134, 0.5001, 0.5506], ["Cl", "1a", 0.3636, 0.9935, 0.0062], ["Cl", "1a", 0.5092, 0.8147, 0.5444], ["Cl", "1a", 0.6378, 0.3589, 0.0031], ["Cl", "1a", 0.8282, 0.1203, 0.5406], ["Cl", "1a", 0.9855, 0.6369, 0.0197]]}}, "notes_on_the_results": {"notes": ["DFT reaches this structure both by itself and after a learned potential has taken the relaxation's first steps. No distortion of lower symmetry was looked for, except any that an order of spins or orbitals brings, so the crystal may be unstable against one.", "The crystal's relaxation began in space group P1 with 10 atoms in the primitive cell, and ended within 0.03 Å of the higher symmetry of space group R-3.", "Through its 6 Cl, Ag shares a face with 1 Pb, edges with 3 Ag and 3 Cd, and corners with 3 Pb. Through its 6 Cl, Pb shares faces with 2 Ag, and corners with 6 Ag and 6 Cd. Through its 6 Cl, Cd shares edges with 6 Ag, and corners with 6 Pb.", "No moments survive from a start with parallel spins.", "The band gap is indirect, from a point near k = (0.25, 0.21, 0.55) to the zone-boundary point k = (0, 0, 1.5). The least direct gap lies at the zone-boundary point k = (0, 0, 1.5). Here k is in the reciprocal axes of the conventional cell."], "on_the_method": {"known_error": "On compounds with a large volume per atom in our tests, it missed measured formation enthalpies by 0.06 eV per atom and volumes by 1.7% on average. Its competing phases and elements may have used any of our builds. Put on one zero, their energies agreed within 0.13 meV per atom in nine of ten, but about one magnetic run in fifty ended in another state."}}, "run_times": {"relaxation_and_ground_state": ["The learned potential PET-MAD, first guess at the structure, which DFT may not use (10 atoms): 14 s on 4 vCPUs (AMD EPYC).", "r²SCAN+rVV10 single point, 2 runs (10 atoms, 48 k-points, spin-polarised): 11 to 13 s each on 16 vCPUs (Intel Xeon).", "r²SCAN+rVV10 single point (10 atoms, 3×3×3 k-mesh): 18 s on 4 vCPUs (Intel Xeon).", "r²SCAN+rVV10 relaxation, 3 runs (10 atoms): from 15 s (3×3×3 k-mesh, 7 steps) to 28 s (48 k-points, 8 steps) on 16 vCPUs (Intel Xeon), summing to 67 s.", "r²SCAN+rVV10 single point with band energies, 3 runs (10 atoms, 48 k-points): from 9 s (bands at 45 k-points) to 18 s (bands at 113 k-points) on 16 vCPUs (Intel Xeon), summing to 40 s.", "r²SCAN+rVV10+SOC single point with band energies, 2 runs (10 atoms, 3×3×3 k-mesh): 7 s (bands at 11 k-points) and 9 s (with a search for the band edges over many further k-points) on 16 vCPUs (AMD EPYC).", "Together these used 41 vCPU-minutes."]}}